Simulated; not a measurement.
{"formula": "Sc11Si10", "space_group": "I4/mmm", "property": "surface energy and work function", "of": {"face": "(0 0 1)", "terminations": ["half a plane of Sc, with Si at 0.09 Å beneath it as cut", "half a plane of Sc, with Sc4Si8 at 1.55 Å beneath it as cut"]}, "method": {"name": "r²SCAN on a slab", "program": "dft", "known_error": "In our r²SCAN tests, work functions were 0.2 eV too low on average and up to 0.7 (37 faces of 16 crystals), and five elements' mean surface energies within 21% of measurement; compounds' are untested."}, "notes": ["The surface stress is rough: in our test on one face of a metal, it went from 0.8 to 1.9 N/m with the mesh and the thickness.", "The cut leaves half of one plane on each side, and a face that ends in a whole plane can have very different values.", "The cut breaks 29.3 Sc–Si (2.69 to 3.16 Å) and 21.5 Sc–Sc (3.11 to 3.58 Å) bonds per nm², for the two new faces together.", "The slab's two sides differ, so its energy and stress are their means, and any pair of numbers is in the order of the terminations.", "The slab is bare and stoichiometric. A learned potential (PET-OMat) chose its cut and starting positions, from which r²SCAN relaxed it, with its middle held. A reconstruction may have been missed, and no other thickness was tried."], "structure": {"cell": {"a": 10.12, "c": 15.104}, "sites": [["Sc", "4e", 0, 0, 0.3371], ["Sc", "8h", 0.1812, 0.1812, 0], ["Sc", "16n", 0, 0.2517, 0.1883], ["Sc", "16n", 0, 0.3236, 0.3972], ["Si", "4d", 0, 0.5, 0.25], ["Si", "4e", 0, 0, 0.109], ["Si", "8h", 0.3813, 0.3813, 0], ["Si", "8i", 0.3667, 0, 0], ["Si", "16m", 0.2086, 0.2086, 0.3186]], "relaxed_in": "r²SCAN", "starting_structure": "a guess, made by putting other elements into another crystal's structure, and relaxing or resizing it with learned potentials", "slab": {"atoms": 84, "thickness_A": 15.1, "surface_cell": {"a": 10.12, "b": 10.12, "gamma": 90.0}}}, "values": {"mean_surface_energy_J_per_m2": 1.51, "work_function_eV": [3.49, 2.75], "mean_tensile_surface_stress_averaged_over_directions_N_per_m": 1.0, "outer_atoms_move_out_from_slab_middle_A": [{"Sc": -0.03}, {"Sc": -0.03}]}, "ground_state": {"method": "r²SCAN", "program": "dft", "energy_above_hull_meV_per_atom": 51, "magnetic_order": "none"}, "notes_on_the_results": {"notes": ["Another cut of this face gives 1.43 J/m², as the mean of its two sides."]}, "run_times": {"this_property": ["The learned potential PET-OMat, first guess at the structure, which DFT may not use (42 atoms): 9 s on 4 vCPUs (AMD EPYC).", "The learned potential PET-OMat, screening and relaxations of candidate slabs, 5 runs: from 58 s (at most 112 atoms, 1 face) to 4.9 min (at most 200 atoms, 8 faces) on 16 vCPUs, summing to 10 min.", "r²SCAN relaxation in a fixed cell, 6 runs (84 atoms, 16 k-points, cell with vacuum): from 79 s (7 steps) to 2.9 min (6 steps) on 16 vCPUs, summing to 12 min.", "r²SCAN single point, 9 runs: from 56 s (42 atoms, 324 k-points) to 3.0 min (84 atoms, 36 k-points, cell with vacuum) on 16 vCPUs, summing to 16 min.", "Together these used 10 vCPU-hours.", "These runs were for 6 cuts of its faces together."]}}